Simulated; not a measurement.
{"material": "Ir(111) on Sr-ended SrSnO₃(010) (orthorhombic perovskite structure)", "family": "metal films on oxides and halides", "design": {"metal": "Ir(111)", "substrate": "SrSnO3(010):Sr"}, "interface": "Ir(111) on Sr-ended SrSnO₃(010) (orthorhombic perovskite structure)", "metal_structure": "fcc", "model": "A clean film on a clean face, at 0 K. It is strained to a common cell with at least six of its atoms to a layer, and never to a smaller one or a multiple of that, even where the two lattices match, so it usually meets the face at many different sites. The work of adhesion is the work to part them, or twice the metal's surface energy if that is less. The contact angle follows from it by the Young–Dupré equation.", "method": "r²SCAN+rVV10 with PAW at 450 eV, in the DFT code. The learned potential PET-MAD searched for the face's reconstruction and the film's placing, and DFT relaxed the lowest that it found, with the ceramic's lower half held and the film's outer layers rigid. There is no dipole correction. Each material's crystal and surface energy, and an insulator's band edges, were calculated once beforehand, and aren't among this design's timed runs.", "check_against_measurements": {"summary": "The work of adhesion was compared with published wetting, mostly read at second hand (Harding 1970, Ogino 1973, Li 1992, Gladkikh 2015, and others). Nearly all is of liquid drops, whose works were divided by 0.78, the median ratio of the liquids' measured tensions to the calculated surface energies. On 46 pairs, changes were 0.73 J/m² off, against 0.84 for predicting none, but changes of substrate alone were no better than predicting none, and Fe, Co and Ni on silica came out about 1 J/m² too low. So the least change is supported only for a change of metal. A single contact angle, fitted to all pairs, does better, at 0.60. Pairs that reacted in the laboratory were left out, though some are allowed here, such as Ti on MgO. The angle was not scored, and the height and the barrier are unchecked. Three pairs that were found later, on Y₂O₃ and BaTiO₃, were missed by 0.4 to 0.6 J/m², and leave those figures nearly as they are. Only 16 of the listed crystals were compared, so the rest are unchecked, as are films of Sb, Bi and compounds.", "properties": {"work of adhesion": {"bar": "missed, with an error in a change of 0.73 J/m² where at most 0.45 was allowed, and 73% of signs right where 80% were needed", "least_change_taken_as_resolved": "0.8 J/m²"}}, "failed": {"a work of adhesion's change between two substrates": "an error in a change of 0.68 J/m², against a bar of 0.45 and 0.60 for predicting no change"}}, "warnings": ["This face's ending names its highest atoms, or an ionic crystal's highest cation, which needn't make up its whole outer plane."], "work_of_adhesion_J_per_m2": 0.93, "work_to_part_J_per_m2": 0.93, "work_to_part_before_sides_relax_J_per_m2": 1.25, "work_to_part_by_PET_MAD_J_per_m2": 0.67, "given_back_as_sides_relax_J_per_m2": {"film": 0.2, "ceramic": 0.13}, "contact_angle_degrees": 133, "metal_surface_energy_J_per_m2": 2.91, "ceramic_surface_energy_mean_of_both_faces_J_per_m2": 1.5, "first_layer_above_highest_ceramic_atom_angstrom": 2.47, "first_layer_to_nearest_ceramic_atom": {"Ir–Sr": {"least_angstrom": 2.97, "mean_angstrom": 3.32, "film_atoms": 15, "film_atoms_near_the_least": 7, "near_means_within_angstrom": 0.35}, "Ir–O": {"least_angstrom": 2.17, "mean_angstrom": 3.12, "film_atoms": 15, "film_atoms_near_the_least": 2, "near_means_within_angstrom": 0.35}, "Ir–Sn": {"least_angstrom": 4.37, "mean_angstrom": 4.97, "film_atoms": 15, "film_atoms_near_the_least": 2, "near_means_within_angstrom": 0.35}}, "in_the_top_angstrom_of_a_cell_of_the_bare_face": "2 O and 2 Sr", "area_angstrom2": 97.8, "film_principal_strains": [0.0314, -0.0075], "angle_as_laid_between_film_shortest_in_plane_bond_and_face_shortest_repeat_degrees": 15.9, "k_mesh": [3, 2, 1], "electron_barrier_with_HSE06_edges_eV": 1.17, "ceramic_HSE06_gap_on_its_mesh_eV": 3.64, "barrier_range_over_the_middle_atoms_eV": 0.31, "barrier_definition": "The bulk's HSE06 conduction edge, lined up on the electrostatic potential at the slab's middle atoms, less the slab's r²SCAN+rVV10 Fermi level. The range is the span of those atoms' line-ups. That span is between single sites of a thin, relaxed slab, and isn't the mean's error. In 173 test designs the innermost atoms alone moved the mean by at most about 0.25 eV.", "bulk_HSE06_and_r2SCAN_edges_seconds_on_16_CPUs": 79, "crystals": ["SrSnO₃ is indexed in Pnma, with a = 5.713 Å, b = 8.066 Å, c = 5.703 Å, as DFT relaxed it. It started from the Crystallography Open Database's entry 9014162, which PET-MAD relaxed first."], "structure_relaxed_by_PET_MAD": {"cell_angstrom": [[5.703, 5.713, 0.0], [-11.406, 5.713, 0.0], [0.0, 0.0, 34.841]], "elements": ["Sr", "Sr", "Sr", "Sr", "Sr", "Sr", "O", "O", "O", "O", "O", "O", "O", "O", "O", "O", "O", "O", "Sn", "Sn", "Sn", "Sn", "Sn", "Sn", "O", "O", "O", "O", "O", "O", "Sr", "Sr", "Sr", "Sr", "Sr", "Sr", "O", "O", "O", "O", "O", "O", "O", "O", "O", "O", "O", "O", "Sn", "Sn", "Sn", "Sn", "Sn", "Sn", "O", "O", "O", "O", "O", "O", "Sr", "Sr", "Sr", "Sr", "Sr", "Sr", "O", "O", "O", "O", "O", "O", "O", "O", "O", "O", "O", "O", "Sn", "Sn", "Sn", "Sn", "Sn", "Sn", "O", "O", "O", "O", "O", "O", "Sr", "Sr", "Sr", "Sr", "Sr", "Sr", "O", "O", "O", "O", "O", "O", "O", "O", "O", "O", "O", "O", "Sn", "Sn", "Sn", "Sn", "Sn", "Sn", "O", "O", "O", "O", "O", "O", "Ir", "Ir", "Ir", "Ir", "Ir", "Ir", "Ir", "Ir", "Ir", "Ir", "Ir", "Ir", "Ir", "Ir", "Ir", "Ir", "Ir", "Ir", "Ir", "Ir", "Ir", "Ir", "Ir", "Ir", "Ir", "Ir", "Ir", "Ir", "Ir", "Ir", "Ir", "Ir", "Ir", "Ir", "Ir", "Ir", "Ir", "Ir", "Ir", "Ir", "Ir", "Ir", "Ir", "Ir", "Ir", "Ir", "Ir", "Ir", "Ir", "Ir", "Ir", "Ir", "Ir", "Ir", "Ir", "Ir", "Ir", "Ir", "Ir", "Ir"], "positions_angstrom": [[-2.747, 5.586, 19.775], [-8.437, 5.72, 19.815], [2.807, 5.542, 19.799], [0.105, 8.453, 19.777], [-5.828, 8.298, 19.828], [-0.086, 2.876, 19.771], [-2.635, 3.04, 19.848], [-2.421, 8.397, 20.219], [-8.311, 8.582, 19.886], [5.332, 6.008, 20.252], [-0.2, 5.686, 19.857], [-5.949, 5.74, 19.867], [1.66, 6.936, 18.079], [-4.058, 6.972, 18.15], [-9.77, 6.911, 18.118], [-4.505, 4.065, 17.968], [-4.457, 9.827, 18.414], [1.233, 4.084, 18.004], [-2.84, 2.866, 17.85], [-2.884, 8.59, 17.897], [-8.561, 8.57, 17.877], [-5.69, 5.702, 17.867], [-5.661, 11.426, 17.907], [0.012, 5.735, 17.85], [-1.617, 4.505, 17.531], [-7.405, 4.506, 17.716], [4.113, 4.524, 17.749], [-1.16, 1.634, 17.686], [-1.23, 7.406, 17.7], [-6.919, 7.347, 17.609], [2.881, 5.849, 15.852], [-2.844, 5.873, 15.807], [-8.513, 5.875, 15.819], [-0.017, 3.037, 15.828], [-5.695, 2.982, 15.821], [-5.755, 8.69, 15.791], [-3.174, 2.728, 15.827], [-3.248, 8.538, 15.872], [2.537, 2.799, 15.848], [-5.378, 5.673, 15.841], [-11.026, 5.561, 15.879], [0.357, 5.72, 15.827], [-1.215, 1.605, 14.114], [-1.257, 7.328, 14.112], [-6.942, 7.325, 14.077], [-1.612, 4.47, 14.104], [-7.319, 4.467, 14.11], [4.09, 4.469, 14.108], [-5.709, 5.706, 13.8], [0.002, -0.009, 13.818], [-0.006, 5.721, 13.801], [-2.835, 2.844, 13.804], [-2.854, 8.574, 13.812], [2.854, 2.857, 13.801], [-4.468, 4.087, 13.568], [-4.476, 9.799, 13.534], [1.227, 4.088, 13.562], [1.617, 6.952, 13.521], [-4.086, 6.949, 13.556], [-9.776, 6.936, 13.574], [-2.883, 5.56, 11.784], [-8.586, 5.56, 11.784], [2.82, 5.56, 11.784], [0.031, 8.416, 11.784], [-5.672, 8.416, 11.784], [0.031, 2.703, 11.784], [-2.467, 2.931, 11.784], [-2.467, 8.644, 11.784], [-8.171, 8.644, 11.784], [5.319, 5.788, 11.784], [-0.384, 5.788, 11.784], [-6.088, 5.788, 11.784], [1.616, 6.95, 10.038], [-4.088, 6.95, 10.038], [-9.791, 6.95, 10.038], [-4.469, 4.093, 10.038], [-4.469, 9.806, 10.038], [1.234, 4.093, 10.038], [-2.848, 2.852, 9.778], [-2.848, 8.566, 9.778], [-8.551, 8.566, 9.778], [-5.708, 5.71, 9.778], [5.698, 5.71, 9.778], [-0.005, 5.71, 9.778], [-1.613, 4.468, 9.465], [-7.317, 4.468, 9.465], [4.09, 4.468, 9.465], [-1.24, 1.611, 9.466], [-1.24, 7.324, 9.466], [-6.943, 7.324, 9.466], [2.893, 5.846, 7.699], [-2.81, 5.846, 7.699], [-8.513, 5.846, 7.699], [-0.042, 2.99, 7.7], [-5.745, 2.99, 7.7], [-5.745, 8.704, 7.7], [-3.213, 2.801, 7.757], [-3.213, 8.514, 7.757], [2.49, 2.801, 7.757], [-5.343, 5.659, 7.757], [-11.046, 5.659, 7.757], [0.36, 5.659, 7.757], [-1.3, 1.556, 5.961], [-1.3, 7.27, 5.961], [-7.003, 7.27, 5.961], [-1.552, 4.413, 5.962], [-7.255, 4.413, 5.962], [4.151, 4.413, 5.962], [-5.652, 5.733, 5.772], [-11.356, 5.733, 5.772], [0.051, 5.733, 5.772], [-2.902, 2.876, 5.772], [-2.902, 8.59, 5.772], [2.801, 2.876, 5.772], [-4.503, 4.08, 5.502], [-4.503, 9.793, 5.502], [1.2, 4.08, 5.502], [1.652, 6.936, 5.5], [-4.052, 6.936, 5.5], [-9.755, 6.936, 5.5], [-7.798, 9.781, 22.79], [-6.027, 11.807, 22.274], [-8.611, 12.533, 22.807], [-11.21, 13.213, 22.824], [-14.028, 14.135, 22.205], [-5.139, 9.075, 22.808], [-3.998, 13.601, 22.781], [-6.712, 14.422, 22.825], [-9.352, 15.164, 22.788], [-12.01, 15.934, 22.784], [-3.263, 10.961, 22.824], [-10.478, 10.577, 22.805], [-13.106, 11.33, 22.821], [-10.1, 17.845, 22.787], [-1.359, 12.872, 22.831], [-6.673, 8.694, 24.982], [-4.79, 10.601, 24.973], [-7.407, 11.349, 24.916], [-10.093, 12.102, 24.992], [-12.784, 12.9, 24.963], [-15.389, 13.643, 24.948], [-2.89, 12.496, 24.986], [-5.539, 13.221, 24.921], [-8.208, 14.025, 24.998], [-10.875, 14.786, 24.948], [-13.52, 15.512, 24.949], [-9.364, 9.469, 24.957], [-6.291, 15.92, 24.997], [-8.957, 16.7, 24.95], [-11.639, 17.472, 24.982], [-5.558, 7.561, 27.127], [-3.657, 9.466, 27.127], [-6.319, 10.228, 27.127], [-8.98, 10.989, 27.127], [-11.642, 11.751, 27.127], [-14.303, 12.513, 27.127], [-1.756, 11.37, 27.127], [-4.418, 12.132, 27.127], [-7.079, 12.894, 27.127], [-9.74, 13.656, 27.127], [-12.402, 14.417, 27.127], [-2.516, 14.036, 27.127], [-5.178, 14.798, 27.127], [-7.839, 15.56, 27.127], [-10.501, 16.322, 27.127], [-7.84, 9.847, 29.341], [-5.938, 11.751, 29.341], [-8.6, 12.513, 29.341], [-11.261, 13.275, 29.341], [-13.923, 14.036, 29.341], [-5.178, 9.085, 29.341], [-4.037, 13.656, 29.341], [-6.699, 14.417, 29.341], [-9.36, 15.179, 29.341], [-12.022, 15.941, 29.341], [-3.277, 10.989, 29.341], [-10.501, 10.608, 29.341], [-13.162, 11.37, 29.341], [-10.121, 17.845, 29.341], [-1.376, 12.894, 29.341]]}, "structure_relaxed_by_DFT": {"cell_angstrom": [[5.703, 5.713, 0.0], [-11.406, 5.713, 0.0], [0.0, 0.0, 34.841]], "elements": ["Sr", "Sr", "Sr", "Sr", "Sr", "Sr", "O", "O", "O", "O", "O", "O", "O", "O", "O", "O", "O", "O", "Sn", "Sn", "Sn", "Sn", "Sn", "Sn", "O", "O", "O", "O", "O", "O", "Sr", "Sr", "Sr", "Sr", "Sr", "Sr", "O", "O", "O", "O", "O", "O", "O", "O", "O", "O", "O", "O", "Sn", "Sn", "Sn", "Sn", "Sn", "Sn", "O", "O", "O", "O", "O", "O", "Sr", "Sr", "Sr", "Sr", "Sr", "Sr", "O", "O", "O", "O", "O", "O", "O", "O", "O", "O", "O", "O", "Sn", "Sn", "Sn", "Sn", "Sn", "Sn", "O", "O", "O", "O", "O", "O", "Sr", "Sr", "Sr", "Sr", "Sr", "Sr", "O", "O", "O", "O", "O", "O", "O", "O", "O", "O", "O", "O", "Sn", "Sn", "Sn", "Sn", "Sn", "Sn", "O", "O", "O", "O", "O", "O", "Ir", "Ir", "Ir", "Ir", "Ir", "Ir", "Ir", "Ir", "Ir", "Ir", "Ir", "Ir", "Ir", "Ir", "Ir", "Ir", "Ir", "Ir", "Ir", "Ir", "Ir", "Ir", "Ir", "Ir", "Ir", "Ir", "Ir", "Ir", "Ir", "Ir", "Ir", "Ir", "Ir", "Ir", "Ir", "Ir", "Ir", "Ir", "Ir", "Ir", "Ir", "Ir", "Ir", "Ir", "Ir", "Ir", "Ir", "Ir", "Ir", "Ir", "Ir", "Ir", "Ir", "Ir", "Ir", "Ir", "Ir", "Ir", "Ir", "Ir"], "positions_angstrom": [[-2.765, 5.57, 19.692], [-8.449, 5.625, 19.723], [2.846, 5.574, 19.713], [0.058, 8.423, 19.692], [-5.81, 8.324, 19.734], [-0.067, 2.838, 19.696], [-2.619, 3.007, 19.806], [-2.46, 8.477, 20.09], [-8.301, 8.626, 19.854], [5.356, 5.968, 20.09], [-0.223, 5.661, 19.806], [-5.958, 5.72, 19.842], [1.64, 6.936, 18.023], [-4.077, 6.956, 18.08], [-9.769, 6.914, 18.073], [-4.494, 4.065, 17.942], [-4.453, 9.811, 18.286], [1.24, 4.074, 17.948], [-2.843, 2.856, 17.812], [-2.867, 8.561, 17.907], [-8.557, 8.561, 17.85], [-5.695, 5.686, 17.839], [-5.675, 11.428, 17.922], [0.011, 5.708, 17.809], [-1.609, 4.474, 17.472], [-7.369, 4.462, 17.641], [4.129, 4.488, 17.662], [-1.193, 1.61, 17.606], [-1.243, 7.355, 17.618], [-6.937, 7.314, 17.573], [2.89, 5.843, 15.83], [-2.847, 5.872, 15.789], [-8.527, 5.852, 15.812], [-0.007, 3.01, 15.8], [-5.713, 2.98, 15.804], [-5.738, 8.704, 15.806], [-3.198, 2.729, 15.794], [-3.232, 8.532, 15.853], [2.534, 2.783, 15.82], [-5.373, 5.655, 15.815], [-11.034, 5.586, 15.86], [0.37, 5.7, 15.792], [-1.222, 1.606, 14.083], [-1.252, 7.327, 14.083], [-6.93, 7.333, 14.063], [-1.613, 4.469, 14.077], [-7.322, 4.472, 14.081], [4.091, 4.47, 14.084], [-5.709, 5.709, 13.796], [0.003, -0.008, 13.818], [-0.003, 5.715, 13.792], [-2.842, 2.846, 13.795], [-2.855, 8.573, 13.812], [2.86, 2.853, 13.798], [-4.465, 4.095, 13.536], [-4.47, 9.804, 13.521], [1.236, 4.088, 13.535], [1.61, 6.957, 13.492], [-4.086, 6.95, 13.538], [-9.782, 6.942, 13.548], [-2.883, 5.56, 11.784], [-8.586, 5.56, 11.784], [2.82, 5.56, 11.784], [0.031, 8.416, 11.784], [-5.672, 8.416, 11.784], [0.031, 2.703, 11.784], [-2.467, 2.931, 11.784], [-2.467, 8.644, 11.784], [-8.171, 8.644, 11.784], [5.319, 5.788, 11.784], [-0.384, 5.788, 11.784], [-6.088, 5.788, 11.784], [1.616, 6.95, 10.038], [-4.088, 6.95, 10.038], [-9.791, 6.95, 10.038], [-4.469, 4.093, 10.038], [-4.469, 9.806, 10.038], [1.234, 4.093, 10.038], [-2.848, 2.852, 9.778], [-2.848, 8.566, 9.778], [-8.551, 8.566, 9.778], [-5.708, 5.71, 9.778], [5.698, 5.71, 9.778], [-0.005, 5.71, 9.778], [-1.613, 4.468, 9.465], [-7.317, 4.468, 9.465], [4.09, 4.468, 9.465], [-1.24, 1.611, 9.466], [-1.24, 7.324, 9.466], [-6.943, 7.324, 9.466], [2.893, 5.846, 7.699], [-2.81, 5.846, 7.699], [-8.513, 5.846, 7.699], [-0.042, 2.99, 7.7], [-5.745, 2.99, 7.7], [-5.745, 8.704, 7.7], [-3.213, 2.801, 7.757], [-3.213, 8.514, 7.757], [2.49, 2.801, 7.757], [-5.343, 5.659, 7.757], [-11.046, 5.659, 7.757], [0.36, 5.659, 7.757], [-1.3, 1.556, 5.961], [-1.3, 7.27, 5.961], [-7.003, 7.27, 5.961], [-1.552, 4.413, 5.962], [-7.255, 4.413, 5.962], [4.151, 4.413, 5.962], [-5.652, 5.733, 5.772], [-11.356, 5.733, 5.772], [0.051, 5.733, 5.772], [-2.902, 2.876, 5.772], [-2.902, 8.59, 5.772], [2.801, 2.876, 5.772], [-4.503, 4.08, 5.502], [-4.503, 9.793, 5.502], [1.2, 4.08, 5.502], [1.652, 6.936, 5.5], [-4.052, 6.936, 5.5], [-9.755, 6.936, 5.5], [-7.826, 9.79, 22.583], [-5.959, 11.755, 22.276], [-8.627, 12.576, 22.609], [-11.231, 13.247, 22.622], [-13.949, 14.082, 22.258], [-5.171, 9.116, 22.611], [-3.998, 13.653, 22.577], [-6.741, 14.455, 22.623], [-9.362, 15.185, 22.57], [-12.001, 15.988, 22.572], [-3.302, 11.007, 22.627], [-10.513, 10.626, 22.577], [-13.122, 11.374, 22.612], [-10.124, 17.854, 22.589], [-1.38, 12.893, 22.621], [-6.702, 8.722, 24.762], [-4.84, 10.653, 24.741], [-7.453, 11.381, 24.692], [-10.121, 12.136, 24.767], [-12.83, 12.952, 24.725], [-15.43, 13.677, 24.714], [-2.914, 12.528, 24.768], [-5.569, 13.263, 24.693], [-8.235, 14.057, 24.785], [-10.899, 14.824, 24.736], [-13.547, 15.558, 24.707], [-9.388, 9.494, 24.73], [-6.325, 15.953, 24.773], [-8.984, 16.722, 24.735], [-11.651, 17.486, 24.762], [-5.585, 7.597, 26.901], [-3.684, 9.502, 26.901], [-6.345, 10.264, 26.901], [-9.007, 11.025, 26.901], [-11.668, 11.787, 26.901], [-14.33, 12.549, 26.901], [-1.783, 11.406, 26.901], [-4.444, 12.168, 26.901], [-7.106, 12.93, 26.901], [-9.767, 13.691, 26.901], [-12.429, 14.453, 26.901], [-2.543, 14.072, 26.901], [-5.205, 14.834, 26.901], [-7.866, 15.596, 26.901], [-10.528, 16.358, 26.901], [-7.866, 9.883, 29.114], [-5.965, 11.787, 29.114], [-8.627, 12.549, 29.114], [-11.288, 13.31, 29.114], [-13.95, 14.072, 29.114], [-5.205, 9.121, 29.114], [-4.064, 13.691, 29.114], [-6.726, 14.453, 29.114], [-9.387, 15.215, 29.114], [-12.048, 15.977, 29.114], [-3.304, 11.025, 29.114], [-10.528, 10.644, 29.114], [-13.189, 11.406, 29.114], [-10.148, 17.881, 29.114], [-1.402, 12.93, 29.114]]}, "notes_on_the_results": {"warnings": ["The ceramic's top, from which the height is taken, is at its highest O, and 0.22 Å above the bare face's. Of the atoms in its outer 1 Å, 2 of 6 O have risen by 0.22 Å. The rest have kept their heights within 0.1 Å."]}, "run_times": ["search of a film's placings with PET-MAD (180 atoms): 210 s on 16 vCPUs (AMD EPYC).", "r²SCAN+rVV10 relaxation of a slab, 5 runs (60 to 180 atoms): 27 to 1,981 s each on 16 vCPUs (AMD EPYC, Intel Xeon).", "r²SCAN+rVV10 levels of a slab (180 atoms): 130 s on 16 vCPUs (AMD EPYC)."]}